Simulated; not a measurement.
{"formula": "LaFeSi2", "space_group": "Cmcm", "property": "surface energy and work function", "of": {"face": "(1 0 0)", "termination": "LaFeSi2, with LaFeSi2 at 2.11 Å beneath it as cut"}, "method": {"name": "r²SCAN on a slab", "program": "dft", "known_error": "In our r²SCAN tests on four faces of Fe and Ni, work functions were 0.25 to 1.0 eV too low, and Fe's mean surface energy matched measurement; other magnets' are untested."}, "notes": ["The slab was started in the crystal's magnetic order, and no other was tried at the face.", "The surface stress is rough: in our test on one face of a metal, it went from 0.8 to 1.9 N/m with the mesh and the thickness.", "The moments are sizes, for each element's outermost atoms, however deep those lie. Each is within a sphere whose radius is about 0.4 of its atom's shortest bond, so a change in that bond at the face changes the value by that alone.", "The slab is bare and stoichiometric. A learned potential (PET-OMat) chose its cut and starting positions, from which r²SCAN relaxed it. A reconstruction may have been missed, and no other thickness was tried.", "The remaining notes are on the crystal's structure and ground state.", "r²SCAN puts the magnetic metals Cr, Fe and Co too low in energy beside many of their compounds, so one that has been made can seem unstable, most of all where that element is among its competing phases.", "r²SCAN can give a metal moments that are too large, or that the real one lacks, and can choose the wrong order."], "caution": "Some of these results are doubtful; see the notes after them.", "values": {"surface_energy_J_per_m2": 1.47, "work_function_eV": 3.62, "tensile_surface_stress_averaged_over_directions_N_per_m": 1.5, "outer_atoms_move_out_from_slab_middle_A": {"Si": {"least": 0.05, "greatest": 0.27}, "Fe": -0.41, "La": -0.04}, "moment_within_spheres_of_topmost_atoms_μB": {"Fe": 2.43}, "their_moment_within_spheres_in_the_crystal_μB": {"Fe": 2.28}}, "structure": {"cell": {"a": 4.224, "b": 17.22, "c": 4.091}, "sites": [["La", "4c", 0, 0.1051, 0.25], ["Fe", "4c", 0, 0.7498, 0.25], ["Si", "4c", 0, 0.3158, 0.25], ["Si", "4c", 0, 0.4632, 0.25]], "relaxed_in": "r²SCAN", "starting_structure": "a calculated one from the Materials Project", "slab": {"atoms": 80, "thickness_A": 10.6, "surface_cell": {"a": 8.18, "b": 17.7, "gamma": 103.3}}}, "ground_state": {"method": "r²SCAN", "program": "dft", "energy_above_hull_meV_per_atom": 3, "magnetic_order": "antiferromagnetic"}, "notes_on_the_results": {"notes": ["The final run, on a finer mesh than the relaxation's, leaves forces of up to 0.10 eV/Å, so the moves are rough.", "The cut breaks 28.4 La–Si (3.15 to 3.26 Å), 5.7 Fe–Si (2.40 Å), 5.7 La–Fe (3.26 to 3.27 Å) and 2.8 Fe–Fe (2.91 to 2.92 Å) bonds per nm², for the two new faces together.", "The remaining notes are on the crystal's structure and ground state.", "In its magnetic order, a distortion strains the crystal by up to 0.8%, which is averaged out in the structure that is given."]}, "run_times": {"this_property": ["The learned potential PET-OMat, first guess at the structure, which DFT may not use (16 atoms): 8 s on 4 vCPUs (AMD EPYC).", "The learned potential PET-OMat, screening and relaxations of candidate slabs, 4 runs: from 35 s (at most 96 atoms, 1 face) to 4.1 min (at most 96 atoms, 13 faces) on 16 vCPUs (AMD EPYC), summing to 6.6 min.", "r²SCAN relaxation in a fixed cell, 4 runs (spin-polarised, cell with vacuum): from 2.2 min (64 atoms, 15 k-points, 7 steps) to 7.5 min (64 atoms, 28 k-points, 6 steps) on 16 vCPUs (AMD EPYC), summing to 16 min.", "r²SCAN single point, 8 runs (spin-polarised): from 91 s (16 atoms, 700 k-points) to 15 min (80 atoms, 28 k-points, cell with vacuum) on 16 vCPUs (AMD EPYC), summing to 40 min.", "Together these used 17 vCPU-hours.", "These runs were for 4 cuts of its faces together."]}}